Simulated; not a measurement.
{"step": "Co(iPr-dad)2* → Co(CH3CH(CH3)NCHCNCH(CH3)CH3)(iPr-dad)* + H*", "covered_by": "Si*, 24 in the cell, or 16.1 a nm²", "abbreviations": {"iPr-dad": "1,4-diisopropyl-1,4-diazabutadiene, C8H16N2"}, "face": "CoSi₂(111)", "about": "Part of a network of reactions for the thermal atomic layer deposition of CoSi2 on itself. The slab was cut from the crystal at rev-vdW-DF2's lattice (a = 5.349 Å), and is 10.7 Å thick, with its lowest 50% of atoms held and Si outermost. In rev-vdW-DF2 it had the lowest surface energy of 18 endings of 9 low-index faces that aren't polar, each in its smallest cell, at chemical potentials midway between those of the film's equilibria with its two neighbouring solids. In rev-vdW-DF2's tests of this slab with Cl, CO and an adatom, a finer k-mesh than the energies' moved an energy of adsorption by up to 0.02 eV (1.6%), a wider cell (where the site was the same) by 0.01 eV (1.2%), and more held layers by 0.09 eV (7.5%), where the percentages are of those energies' mean size.", "method": "Plane-wave PAW DFT in our DFT code. rev-vdW-DF2 made the structures and vibrations, from starts that learned potentials proposed, and r²SCAN+rVV10, optB88-vdW and RPBE are single points on those structures. optB88-vdW is close kin to rev-vdW-DF2, so their agreement shows little. RPBE has no dispersion, so it binds large fragments too weakly, to the slab and to each other. A star marks what is adsorbed. Energies are electronic, with no zero-point energy unless they say so. PET-MAD ran with D3 dispersion. The slab is Co48Si96, with its lowest 72 atoms held, in a cell of 1.49 nm² by 35 Å, with a dipole correction. Its k-mesh is 2×2 shifted for structures and 3×3 shifted for energies, which are extrapolated from a Gaussian smearing of 0.2 eV. Each energy had a search for lower electronic states. rev-vdW-DF2's also tested for a magnet, and the other methods have spin only where it found one. In a bond or a structure the slab's atoms are marked (s) and the layer's (l), and z is from the slab's highest atom under the layer alone. Atoms count as bonded within 1.22 times the sum of their covalent radii plus 0.1 Å, and hollows of different stacking aren't told apart. Wavenumbers are with the slab held still, so by the reduced mass the stretch of a bond to one of its atoms is too low, by up to about half where that atom is much the lighter. The layer is held still too, so the stretch of a heavy atom's bond to one of its light atoms can be several times too low. The layer serves as the surface. Its atoms stay near their places in the lowest arrangement found in which all touch the slab, and none of the slab's moves by over about 1.8 Å. Each energy is taken against that layer alone. Whatever the equation names is added to the whole layer. Whether such a layer would form, or last at a process's temperature, isn't tested here. Each reactant and product is at its lowest found, in a cell of its own with the whole layer. But Co(iPr-dad)2* was sought by landing the free molecule, so a lower form may lie behind a barrier. A path may pass through such a form, and the values still count from the given one.", "the_layer_alone_in_rev-vdW-DF2": {"copies_by_their_bonds": {"Si to 1 Si": 12, "Si to 1 Co and 3 Si": 12}, "contacts_of_bonding_length_between_copies": {"Si–Si": 36}}, "search": "The learned potential PET-MAD began 18 scans and 40 guesses with the bonds half made, and refined the lowest. DFT tried 3 of its lowest paths, and a lower one may exist. Moves between sites are taken to be faster than the step.", "known_errors": ["Against 15 barriers of small molecules on Ru, Rh, Ir and NiAl, derived from measurements (three are those of functionals that match molecular beams, one of them RPBE), the mean absolute error was 0.41 eV (46% of the mean size) in rev-vdW-DF2, 0.50 (55%) in r²SCAN+rVV10, 0.35 (39%) in optB88-vdW and 0.16 (18%) in RPBE. On average rev-vdW-DF2 put the 7 from the gas 0.56 eV (77%) too low, the 5 splittings on the surface 0.29 eV (31%) too low and the 3 recombinations 0.28 eV (22%) too high. In rev-vdW-DF2, 29 differences between them of over 0.2 eV (0.87 on average) were 58% off, and 86% had the right sign. So rev-vdW-DF2 missed our pass mark (0.2 eV and 25%, with differences under 50% off and 85% right in sign). RPBE met it. Trends between faces are barely tested. No measured case had a halogen, a precursor or a large ligand, or was on Mo or a silicide.", "In all 26 whole reactions that were checked against tabulated enthalpies (of metal halides, carbonyls and RuO₄), all four methods put the way from the gaseous precursor to the film too far uphill, by a mean 1.6 to 1.9 eV a molecule (47% to 57% of the mean size). Their spread doesn't show this error, and how it's shared among the steps is unknown.", "That check is of clean faces. Among spectators only two values were checked, water's binding among O on Ru and CO's barrier to burning among O on Rh (with 0.44 of a layer, against the measured 0.5), and the mean absolute error was 0.18 eV (20% of the mean size) in rev-vdW-DF2, 0.33 (37%) in r²SCAN+rVV10, 0.18 (21%) in optB88-vdW and 0.27 (30%) in RPBE. These are too few for a pass.", "A lower arrangement may exist. A fragment that is no step's reactant has seldom had such a start.", "Of 161 random states and tops on covered faces, a search twice as long from another seed found one lower by over 0.1 eV for 29 (18%), by 1.12 eV at most, and only a higher one for 25. It found one for 1 of the 2 that had none.", "In 14 random cases with no spin in the narrower cells, VASP's r²SCAN+rVV10 gave the saddles' heights over their two ends within 0.008 eV of this program's on average (1.0% of their mean size), and 0.04 eV at worst."], "outcome": "The top is a saddle that was converged on DFT's forces, with a negative curvature along its mode. DFT relaxations from its two sides gave the structures before and after it. Those could stop at 0.05 eV/Å, so either may be a shelf and no true minimum.", "top_above_the_reactants_eV": {"covered": {"rev-vdW-DF2": 1.02, "r²SCAN+rVV10": 1.29, "optB88-vdW": 1.1, "RPBE": 1.27, "range": "0.27 eV, 23% of their mean size (0.27 eV without RPBE)"}, "clean": {"rev-vdW-DF2": 0.79, "r²SCAN+rVV10": 0.85, "optB88-vdW": 0.92, "RPBE": 0.95}}, "top_above_the_free_molecule_eV": {"covered": {"rev-vdW-DF2": -0.58, "r²SCAN+rVV10": -0.37, "optB88-vdW": -0.7, "RPBE": 1.67, "range": "2.37 eV, 286% of their mean size (0.33 eV without RPBE)", "signs": "differ, but only by RPBE's"}, "clean": {"rev-vdW-DF2": -0.71, "r²SCAN+rVV10": -0.59, "optB88-vdW": -0.78, "RPBE": 1.35}}, "rise_of_the_top_from_the_clean_face_eV": {"rev-vdW-DF2": 0.12, "r²SCAN+rVV10": 0.22, "optB88-vdW": 0.08, "RPBE": 0.32, "range": "0.24 eV, 130% of their mean size (0.14 eV without RPBE)", "signs": "agree"}, "rates": {"about": "By transition-state theory, at kT/h over the highest in free energy of the top and the two sides, with no tunnelling, diffusion or count of equivalent paths. Where two fragments meet, a constant is per site, and is to be multiplied by both coverages. The adsorbate's atoms vibrate harmonically on a rigid slab, with imaginary modes and those under 50 cm⁻¹ raised to that, which understates the entropy of what is loosely bound. They leave out the layer's own vibrations and the entropy of its arrangements. The products apart have no energy here, so no rise to them is counted.", "°C": [200, 300, 400], "forward": {"rev-vdW-DF2_zero_point_change_to_the_top_eV": -0.19, "rev-vdW-DF2_prefactor_over_the_top_at_300_°C_per_s": "1.7e+12", "log10_rate_constant_per_s": {"rev-vdW-DF2": [3.3, 4.9, 6.1], "r²SCAN+rVV10": [0.4, 2.5, 4.0], "optB88-vdW": [2.5, 4.2, 5.4], "RPBE": [0.6, 2.7, 4.1], "range": [2.9, 2.4, 2.1], "range_without_RPBE": [2.9, 2.4, 2.1]}}, "from_the_gas": {"about": "Of an ideal gas that is trapped at every collision, and then either leaves or takes this step, on 15 sites a nm².", "collisions_per_site_and_s_at_10_Pa": [4400.0, 4000.0, 3700.0], "log10_chance_per_collision": {"rev-vdW-DF2": [-1.0, -2.2, -3.0], "r²SCAN+rVV10": [-3.3, -4.1, -4.6], "optB88-vdW": [-0.2, -1.2, -2.1], "RPBE": [-25.0, -22.0, -19.9], "range": [24.8, 20.8, 17.8], "range_without_RPBE": [3.1, 2.9, 2.5]}}}, "in_rev-vdW-DF2": {"apart": {"Co(iPr-dad)2*": "C to 1 Si"}, "along_the_path": {"before": {"eV_against_the_top_on_the_structures_mesh": -0.24, "parting_C41–H42_Å": 1.14, "bonded": "C to 1 Si (×2)"}, "top": {"eV_against_the_top_on_the_structures_mesh": 0.0, "parting_C41–H42_Å": 1.49, "bonded": "C to 1 Si (×2); H to 1 Si"}, "after": {"eV_against_the_top_on_the_structures_mesh": -0.97, "parting_C41–H42_Å": 3.12, "bonded": "C to 1 Si (×2); H to 1 Si"}}, "at_the_top": {"bonds_to_the_slab_Å": {"C39–Si(l)": [2.0], "C41–Si(l)": [1.98], "H42–Si(l)": [1.73]}, "own_bonds_Å": {"C2–C6": 1.53, "C6–C8": 1.53, "Co1–N12": 1.83, "C6–N12": 1.48, "N12–C13": 1.34, "C13–C15": 1.39, "Co1–N17": 1.85, "C15–N17": 1.34, "N17–C18": 1.47, "C18–C20": 1.53, "C18–C24": 1.53, "C28–C32": 1.52, "C32–C34": 1.54, "Co1–N38": 1.82, "C32–N38": 1.46, "N38–C39": 1.42, "C39–C41": 1.53, "Co1–N43": 1.86, "C41–N43": 1.36, "N43–C44": 1.48, "C44–C46": 1.53, "C44–C50": 1.52}, "bader_charge_e": -1.07, "bader_charges_e": {"Co1": 1.01, "C2": 0.02, "C6": 0.34, "C8": 0.02, "N12": -1.03, "C13": 0.44, "C15": 0.44, "N17": -1.04, "C18": 0.35, "C20": 0.02, "C24": 0.03, "C28": 0.03, "C32": 0.35, "C34": 0.02, "N38": -0.97, "C39": -0.17, "C41": -0.15, "N43": -1.0, "C44": 0.33, "C46": 0.02, "C50": 0.02}, "work_function_eV": {"the_layer_alone": 5.13, "with_it": 3.84}, "wavenumbers_cm-1": "978i 33 41 47 52 64 68 76 79 83 86 100 102 113 131 141 149 163 177 195 213 216 222 228 233 235 240 250 253 263 265 271 300 312 347 368 386 397 403 413 435 450 458 487 509 526 543 571 591 603 609 640 682 685 720 803 828 838 852 858 896 900 903 904 910 916 922 922 928 935 949 959 992 1009 1024 1064 1078 1090 1093 1101 1103 1106 1120 1123 1129 1131 1150 1154 1156 1163 1171 1208 1254 1267 1278 1305 1305 1309 1310 1323 1335 1337 1341 1343 1344 1357 1361 1362 1365 1381 1419 1420 1424 1426 1427 1427 1432 1434 1435 1437 1439 1445 1448 1450 1452 1455 1458 1470 2741 2752 2802 2924 2931 2932 2937 2942 2943 2947 2948 2949 2960 2994 2998 3002 3004 3004 3006 3008 3013 3013 3016 3020 3021 3024 3026 3035 3036 3086 3107", "structure_Å": "Co1 0.00 0.00 6.55; C2 -3.66 1.99 6.90; H3 -4.33 2.37 6.11; H4 -3.66 2.73 7.71; H5 -4.07 1.05 7.28; C6 -2.26 1.79 6.30; H7 -2.36 1.17 5.40; C8 -1.64 3.13 5.89; H9 -1.50 3.78 6.77; H10 -2.30 3.65 5.18; H11 -0.67 2.98 5.41; N12 -1.35 1.06 7.20; C13 -1.25 1.40 8.50; H14 -1.94 2.10 8.97; C15 -0.17 0.79 9.13; H16 0.02 0.82 10.21; N17 0.63 0.12 8.28; C18 1.68 -0.77 8.81; H19 2.21 -1.14 7.92; C20 2.67 -0.03 9.70; H21 3.10 0.85 9.19; H22 3.50 -0.70 9.98; H23 2.20 0.32 10.63; C24 1.06 -1.98 9.52; H25 1.85 -2.69 9.82; H26 0.53 -1.66 10.43; H27 0.36 -2.50 8.86; C28 -2.89 -1.65 6.43; H29 -2.50 -1.45 7.44; H30 -3.34 -0.74 6.03; H31 -3.67 -2.42 6.50; C32 -1.79 -2.15 5.51; H33 -2.24 -2.29 4.50; C34 -1.28 -3.53 5.96; H35 -0.50 -3.93 5.29; H36 -0.86 -3.46 6.97; H37 -2.11 -4.25 5.97; N38 -0.68 -1.21 5.36; C39 0.19 -1.46 4.26; H40 0.81 -2.38 4.40; C41 1.17 -0.30 4.16; H42 0.24 0.74 3.65; N43 1.45 0.19 5.40; C44 2.63 1.07 5.50; H45 2.83 1.46 4.48; C46 3.87 0.27 5.93; H47 4.77 0.90 5.82; H48 4.00 -0.62 5.29; H49 3.79 -0.06 6.97; C50 2.38 2.28 6.39; H51 2.16 1.98 7.42; H52 3.28 2.93 6.39; H53 1.54 2.88 6.01; Si(l) -0.66 -1.95 2.51; Si(l) 2.35 -0.19 2.57; Si(l) -0.68 1.69 2.54"}}, "notes": ["Co(iPr-dad)2* is bound differently on the clean face (no bond to the slab), so the two faces' values are of unlike states.", "Co(iPr-dad)2* is taken as it lands from the gas, with no full bond from its Co to the slab. A form with one may be much lower, and may be the one in which it lands on another face.", "In RPBE the reactant lies above the free molecule at this structure, so barriers and rates from that state mean little there."], "run_times": ["a search for a fragment's layers with the learned potential PET-MAD (179 atoms): 16,302 s on 16 vCPUs (Intel Xeon).", "anneals by molecular dynamics, and relaxations with a learned potential, and not DFT (168 atoms): 153 s on one shared H100.", "relaxations with a learned potential, and not DFT (168 atoms): 1 s on one shared H100.", "rev-vdW-DF2 relaxation of a slab in our DFT code, 2 runs (168 atoms): 102 to 139 s each on 16 vCPUs (AMD EPYC).", "rev-vdW-DF2 single point on a slab in our DFT code, with a search for lower electronic states, 2 runs (168 atoms): 65 to 819 s each on 16 vCPUs (AMD EPYC).", "a search for a fragment's poses with the learned potential PET-MAD (221 atoms): 3,857 s on 16 vCPUs (Intel Xeon).", "a search for a step's saddles with the learned potential PET-MAD (221 atoms): 2,219 s on 16 vCPUs (AMD EPYC).", "rev-vdW-DF2 search for a saddle and its ends in our DFT code, with the learned potential PET-MAD choosing the steps (221 atoms): 17,443 s on 16 vCPUs (Intel Xeon).", "a run of our DFT code that needed more memory, 10 runs (168 to 221 atoms): 236 to 2,104 s each on 16 vCPUs (AMD EPYC, Intel Xeon).", "rev-vdW-DF2 single point on a slab in our DFT code, with a search for lower electronic states, 2 runs (168 to 221 atoms): 409 to 879 s each on 32 vCPUs (AMD EPYC, Intel Xeon).", "r²SCAN+rVV10 single point on a slab in our DFT code, with a search for lower electronic states (168 atoms): 782 s on 16 vCPUs (Intel Xeon).", "optB88-vdW single point on a slab in our DFT code, with a search for lower electronic states (168 atoms): 261 s on 16 vCPUs (Intel Xeon).", "RPBE single point on a slab in our DFT code, with a search for lower electronic states (168 atoms): 243 s on 16 vCPUs (Intel Xeon).", "r²SCAN+rVV10 single point on a slab in our DFT code, with a search for lower electronic states (221 atoms): 585 s on 32 vCPUs (Intel Xeon).", "optB88-vdW single point on a slab in our DFT code, with a search for lower electronic states (221 atoms): 82 s on 32 vCPUs (AMD EPYC).", "RPBE single point on a slab in our DFT code, with a search for lower electronic states (221 atoms): 55 s on 32 vCPUs (AMD EPYC).", "rev-vdW-DF2 force constants of an adsorbate by finite differences in our DFT code, 9 runs (221 atoms): 1,013 to 2,803 s each on 32 vCPUs (AMD EPYC, Intel Xeon)."]}